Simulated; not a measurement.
{"formula": "Ba4Ag5Au2", "space_group": "P2/m", "property": "Mössbauer parameters", "of": {"nucleus": "197Au"}, "method": {"name": "r²SCAN", "program": "dft", "known_error": "Those of linear gold(I) were 11 to 38% too small, and those of square-planar gold(III) up to 1.9 mm/s off, most of all where the measured one is near zero."}, "notes": ["Spin–orbit coupling is left out, which can move the gradients at and beside Au. In our tests it moved some heavy elements' by next to nothing, and Bi's in Bi₂Se₃ by over half.", "The line was fitted to shifts from −1.47 to +2.45 mm/s, so one outside that range may be further off."], "values": {"sites": {"Au": {"isomer_shift_mm_per_s": null, "quadrupole_splitting_mm_per_s": 2.79, "Vzz_1e21_V_per_m2": 26.1, "asymmetry": 0.2, "Vzz_axis": "along b"}}}, "structure": {"cell": {"a": 8.02, "b": 4.454, "c": 9.452, "beta": 92.87}, "sites": [["Ba", "2m", 0.2495, 0, 0.3728], ["Ba", "2m", 0.2704, 0, 0.8586], ["Ag", "1b", 0, 0.5, 0], ["Ag", "2n", 0.0787, 0.5, 0.6339], ["Ag", "2n", 0.3761, 0.5, 0.1112], ["Au", "2n", 0.4272, 0.5, 0.6324]], "relaxed_in": "r²SCAN", "starting_structure": "a calculated one from the Alexandria database"}, "ground_state": {"method": "r²SCAN", "program": "dft", "energy_above_hull_meV_per_atom": 67, "magnetic_order": "none"}, "notes_on_the_results": {"notes": ["The parameters are for atoms at rest. Velocities are for the γ ray of 77.3 keV. The splitting has the sign of eQVzz, for the ground level's tabulated quadrupole moment Q of +547 mb (Stone, IAEA, INDC(NDS)-0833, 2021).", "At Au the isomer shift comes out as +6.17 mm/s.", "By Löwdin's projections in the DFT code, Au's d orbitals hold 9.74 electrons, and dxy + dx²−y² − (dxz + dyz)/2 − dz² is 0.00, with z along the axis of Vzz. These counts move charge from anions to cations, so they compare only between sites with like neighbours, and to about 0.03 electron. A positive imbalance makes Vzz more positive, but uneven p orbitals, which aren't counted, often outweigh it.", "The isomer shift is against a source in Pt, from the density at the nucleus by a straight line that is fitted to the measured shifts of 12 sites. It misses those by nearly a fifth of their range, so the shift isn't given as a value."]}, "run_times": {"this_property": ["r²SCAN single point with electric field gradients (11 atoms, 540 k-points): 42 s on 16 vCPUs (Intel Xeon).", "r²SCAN single point with electric field gradients on a coarser k-mesh as a check (11 atoms, 280 k-points): 62 s on 4 vCPUs (Intel Xeon).", "r²SCAN single point (11 atoms, 280 k-points): 24 s on 16 vCPUs (AMD EPYC).", "Together these used 22 vCPU-minutes."]}}